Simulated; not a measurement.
{"formula": "Ba2AlGe", "space_group": "P2_1/m", "property": "magnetic moments under pressure", "method": {"name": "r²SCAN, from cells of slightly less and more volume with the shape and atoms relaxed, at 0 K", "program": "dft", "known_error": "In our tests of r²SCAN on three strongly magnetic metals, the net moment's fall with pressure was within 12% of the measured one in two of them, but three times too small in YFe₂, and in 29 crystals whose d ln m/d ln V was 1 or more, another meta-GGA found no magnetic order in half, and typically differed by a factor of two in the rest."}, "caution": "The crystal's structure or ground state is in some doubt; see the notes after the results.", "structure": {"cell": {"a": 6.836, "b": 4.38, "c": 9.915, "beta": 107.78}, "sites": [["Ba", "2e", 0.2047, 0.25, 0.4275], ["Ba", "2e", 0.7157, 0.25, 0.9314], ["Al", "2e", 0.666, 0.25, 0.276], ["Ge", "2e", 0.1583, 0.25, 0.7835]], "relaxed_in": "r²SCAN", "starting_structure": "a calculated one from the Alexandria database"}, "values": {"log_moment_slope_with_log_volume": -0.59, "hydrostatic_bulk_modulus_GPa": 27.6}, "ground_state": {"method": "r²SCAN", "program": "dft", "energy_above_hull_meV_per_atom": 50, "magnetic_order": "ferromagnetic", "kind_of_order_is_decided_in_this_method": false}, "notes_on_the_results": {"notes": ["With 2% less and more volume (steps of 0.02 in ln V), and the shape and atoms relaxed, in the same magnetic order, the pressure changes by +0.58 and −0.53 GPa, which is a bulk modulus of 27.6 GPa. Each 1% of volume changes a by 0.44%, b by 0.27% and c by 0.35%, and the angles too.", "The integral of the spin density's size, which is 0.22 μB per atom, changes by +1.11% when squeezed and by −1.25% when stretched, so d ln m/d ln V is −0.59. The net moment changes by +0.010 and −0.011 μB per formula unit.", "The remaining notes are on the crystal's structure and ground state.", "The magnetic order is undecided, since a rougher run with opposed spins, which are slight within the atomic spheres, ended near or below parallel spins and wasn't followed up. DFT often gives a metal weak moments that the real one lacks, so this one's may not be real."]}, "run_times": {"this_property": ["r²SCAN relaxation in a fixed cell, 9 runs (8 atoms, 324 k-points, spin-polarised): from 27 s (1 step) to 90 s (3 steps) on 16 vCPUs, summing to 7.1 min."]}}